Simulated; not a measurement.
{"formula": "Mg3PdAg2", "space_group": "P-3m1", "property": "plasma frequency and Fermi velocity", "method": {"name": "r²SCAN", "program": "The DFT code and BoltzTraP2 26.3.1", "known_error": "In our tests on 28 metals, its plasma frequencies missed the measured ones by 13% in the median and were mostly too high, most of all in the magnets Fe and FeSn, at 1.7 and 2.6 times the measured."}, "notes": ["BoltzTraP2 interpolated the bands from 2114 irreducible k-points. The sums over the Fermi surface are at 300 K, without spin–orbit coupling. The plasma frequency is Drude's, unscreened. All electrons are taken to have one mean free path λ, which isn't calculated. Correlations that make electrons heavier are left out."], "caution": "The crystal's structure or ground state is in some doubt; see the notes after the results.", "values": {"plasma_frequency_eV": 7.8, "rms_fermi_velocity_1e5_m_per_s": 11.4, "resistivity_times_mean_free_path_1e-16_ohm_m2": 9.49, "lowest_plasma_frequency_eV": 7.61, "highest_plasma_frequency_eV": 7.89, "resistivity_times_mean_free_path_along_best_axis_1e-16_ohm_m2": 9.27, "resistivity_times_mean_free_path_along_worst_axis_1e-16_ohm_m2": 9.95}, "structure": {"cell": {"a": 4.603, "c": 11.259}, "sites": [["Mg", "2c", 0, 0, 0.2444], ["Mg", "2d", "1/3", "2/3", 0.0827], ["Mg", "2d", "1/3", "2/3", 0.5889], ["Pd", "2d", "1/3", "2/3", 0.8349], ["Ag", "1a", 0, 0, 0], ["Ag", "1b", 0, 0, 0.5], ["Ag", "2d", "1/3", "2/3", 0.332]], "relaxed_in": "r²SCAN", "starting_structure": "a calculated one from the Alexandria database"}, "ground_state": {"method": "r²SCAN", "program": "dft", "energy_above_hull_meV_per_atom": 5, "magnetic_order": "none"}, "notes_on_the_results": {"notes": ["The plasma frequency is 7.89 eV in the ab plane and 7.61 along c, with a root mean square of 7.80. On their own k-mesh, these sums have 0.31 states per eV and atom at the Fermi level.", "The resistivity times λ is 9.27 × 10⁻¹⁶ Ω m² in the ab plane and 9.95 along c, with a harmonic mean of 9.49.", "The remaining notes are on the crystal's structure and ground state.", "Another structure of this formula, one from Alexandria in space group P4/mmm, lies 5 meV per atom below the crystal."]}, "run_times": {"this_property": ["r²SCAN single point with band energies (12 atoms, 243 k-points, bands at 50 k-points): 13 s on 4 vCPUs (AMD EPYC).", "r²SCAN single point with band energies, 10 runs (12 atoms, 243 k-points): from 9 s (bands at 119 k-points) to 23 s (bands at 846 k-points) on 16 vCPUs, summing to 2.9 min.", "BoltzTraP2, band interpolation and Boltzmann transport, 5 runs (12 atoms, 8 bands): from 21 s (119 irreducible k-points) to 50 s (2,114 irreducible k-points) on 4 vCPUs (AMD EPYC), summing to 2.3 min.", "Together these used 56 vCPU-minutes."]}}